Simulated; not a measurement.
{"formula": "Lu4Hf3O12", "space_group": "P-1", "property": "point defect", "of": {"defect": "interstitial Lu"}, "method": {"name": "r²SCAN supercell at one k-point, searched from several starting structures in PBEsol, corrected for its size, and set against HSE06's band edges", "program": "VASP 6.6.1, with our DFT code for the band edges and the permittivity, and pydefect 0.10.1 for the correction"}, "notes": ["Charges from +3 to −3 were calculated, in a supercell of 76 atoms whose images lie 9.5 Å apart. There, at one mean-value k-point, away from Γ, VASP relaxed 18 defect structures with PBEsol, and then, with r²SCAN, the best at each charge that the defect held. A relaxation stops, often at its first step in the second functional, once it is predicted to gain under 4 meV more in the first or 8 meV in the second, and that gain is counted. One that runs out of steps may have up to 50 meV left. The size correction (after Kumagai and Oba) uses a static permittivity of 16.2 to 19.9 by axis.", "The remaining notes are on the crystal's structure and ground state.", "The gap in r²SCAN is typically 20 to 30% too narrow, by our tests.", "With spin–orbit coupling a gap in r²SCAN is usually too narrow, so it needn't be nearer the real one than the gap without."], "caution": "Some of these results are doubtful; see the notes after them.", "values": {"host_band_gap_eV": 6.2, "stable_charges": [3, 2, 1], "further_charges_may_be_stable": true, "transition_levels": [{"charges": "+3/+2", "above_valence_band_eV": 4.52, "below_conduction_band_eV": 1.68}, {"charges": "+2/+1", "above_valence_band_eV": 4.67, "below_conduction_band_eV": 1.53}], "formation_energy_with_fermi_level_at_valence_band_top_eV": {"+3": -7.9, "+2": -3.38, "+1": 1.29}, "formation_energy_with_fermi_level_in_mid_gap_eV": 1.4, "growth_for_these_energies": {"favours_the_defect": "most", "chemical_potentials_from_elements_at_0_K_eV": {"Lu": -1.03}, "in_equilibrium_with": ["solid Lu₂O₃ from the Materials Project", "solid Hf₆O (structure by analogy)"]}, "opposite_growth": {"chemical_potentials_from_elements_at_0_K_eV": {"Lu": -8.1}, "in_equilibrium_with": ["O₂ gas at 1000 K and 1 bar", "solid HfO₂ from the Materials Project"], "adds_to_formation_energy_eV": 7.07}, "unpaired_electrons": {"+3": 0, "+2": 1, "+1": 0}, "capture_of_a_carrier": {"charge_before": 2, "captures": "hole", "zero_phonon_line_eV": 4.52, "relaxation_energy_eV": 0.81, "mean_phonon_energy_meV": 59, "huang_rhys_factor": 13.7, "classical_barrier_to_nonradiative_capture_eV": 4.22, "emission_peak_if_radiative_eV": 3.71, "emission_width_at_300_K_eV": 0.57}}, "structure": {"cell": {"a": 6.237, "b": 6.259, "c": 6.438, "alpha": 99.86, "beta": 98.75, "gamma": 99.48}, "sites": [["Lu", "2i", 0.3063, 0.1349, 0.6112], ["Lu", "2i", 0.3882, 0.6986, 0.8662], ["Hf", "1a", 0, 0, 0], ["Hf", "2i", 0.1509, 0.6039, 0.3291], ["O", "2i", 0.0284, 0.6771, 0.8864], ["O", "2i", 0.0822, 0.9185, 0.3075], ["O", "2i", 0.1721, 0.4267, 0.5736], ["O", "2i", 0.3157, 0.0699, 0.941], ["O", "2i", 0.4142, 0.5812, 0.1787], ["O", "2i", 0.4149, 0.8116, 0.5681]], "relaxed_in": "r²SCAN", "starting_structure": "a guess, made by putting other elements into another crystal's structure, and relaxing or resizing it with learned potentials"}, "ground_state": {"method": "r²SCAN", "program": "our DFT code", "energy_above_hull_meV_per_atom": 0, "magnetic_order": "none"}, "notes_on_the_results": {"notes": ["Aligned by the mean electrostatic potential, HSE06's valence-band top lies 0.82 eV below r²SCAN's, and its conduction-band bottom 0.32 eV above r²SCAN's, whose gap is 5.06 eV with the supercell's settings. These values leave out spin–orbit coupling, which narrows the ground state's gap by 0.15 eV. Unless it is said below, a deep level stays put while those edges move, so its depth changes by that edge's shift.", "At a charge of +3, it has 6 O at 2.10 to 2.15 Å. At a charge of +2, with one unpaired electron and 76% of the atoms' spin on one Lu and two Hf, it has 6 O at 2.11 to 2.18 Å. At a charge of +1, it has 6 O at 2.12 to 2.20 Å. At a charge of −1, it has 6 O at 2.14 to 2.34 Å, and one Hf atom has moved 0.8 Å away from it. At a charge of −2, with one unpaired electron and 49% of the atoms' spin on three Hf, it has 6 O at 2.12 to 2.34 Å, and one Hf atom has moved 0.8 Å away from it.", "From its element at 0 K, whatever else that would form, it costs 1.03 eV less.", "At a charge of +2 the defect can capture a hole from the valence-band top, which frees 4.52 eV. The atoms then move, by 4.0 amu^½ Å in mass-weighted distance, and give 0.81 eV to phonons, so the emission peaks at 3.71 eV. Of that relaxation, 0.30 eV is the correction for the cell's size, mostly for the ions' polarisation beyond it. The motion and its forces are only those within the cell. By the forces that set off that motion, the phonons' mean energy is 59 meV, and so the Huang–Rhys factor is 14. That makes the band 0.52 eV wide at half its height in the cold, and 0.57 eV at 300 K. The two states' parabolas cross 4.2 eV up, which is the classical barrier to capture without light. Any error in HSE06's gap passes into these energies. Stiff modes rule the phonons' mean energy, so the Huang–Rhys factor is a lower bound. In our tests in GaN, this method's emission peaks were 0.15 to 0.9 eV too low.", "At a charge of −1, but for the move of the conduction-band bottom to HSE06's, electrons are bound hardly more deeply than in the perfect crystal, if at all, and may lie on the host. So that charge isn't counted. Whether a charge more negative than +1 is stable isn't known, since that turns on an energy that this method can't give.", "These numbers aren't settled, and are only for information. With the Fermi level at the valence-band top, the formation energy came out at 6.77 eV at a charge of 0, 11.79 eV at −1, 17.08 eV at −2 and 22.44 eV at −3. Counted from the valence-band top, the runs put the level (+1/−1) at 5.25 eV, the level (−1/−2) at 5.29 eV and the level (−2/−3) at 5.36 eV.", "O₂ is taken as no richer than at 1000 K and 1 bar, and all else is at 0 K. With the Fermi level less than 2.63 eV above the valence-band top its energy is below zero, so it would form until it had pushed the Fermi level back.", "The charge +2 is stable by only 0.07 eV, which is within this method's error, so it may not be stable at all. Each charge's spin was chosen at a k-point that splits degenerate levels, and in PBEsol unless another came close there, so a higher one may be the true one. Only its likeliest places were calculated, so a lower one may have been missed. Only the nearest neighbours are listed, so longer bonds may be left out. HSE06 often makes so wide a gap too narrow, by a few tenths of an eV or, in the widest, by over 2 eV, so levels may lie further from one edge or both than is given, and one just inside the true gap may be missed. The edges' error also passes into the formation energies of charged states, and of those with a shallow or localised carrier."], "on_the_method": {"known_error": "This sort of defect wasn't checked systematically, but donors' levels deeper than 0.1 eV were 0.4 eV from measured ones on average, and anion vacancies' 0.6 eV; formation energies were 0.5 eV off for Schottky and Frenkel pairs, nearly all in halides, and a like calculation of neutral oxygen vacancies was 0.8 eV off."}}, "run_times": {"this_property": ["Our DFT code, r²SCAN single point (19 atoms, 48 k-points): 23 s on 4 vCPUs (AMD EPYC).", "Our DFT code, HSE06 single point with band energies (19 atoms, 3×3×3 k-mesh, bands at 6 k-points): 2.7 min on 16 vCPUs (AMD EPYC).", "Our DFT code, r²SCAN single point with band energies (19 atoms, 100 k-points, bands at 4 k-points): 15 s on 16 vCPUs (AMD EPYC).", "Our DFT code, r²SCAN DFPT Γ-point phonons, permittivity and Born charges with their ground state (19 atoms, 48 k-points, further k-points of its own for the field's response): 81 s on 16 vCPUs (AMD EPYC).", "pydefect, finite-size charge corrections, 25 runs: 2 to 3 s each on 4 vCPUs (AMD EPYC), summing to 53 s.", "Its runs, timed or not, include those on the perfect crystal, and any on an element, but not those behind its hull of competing phases."]}}